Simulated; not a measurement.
{"material": "amorphous Cu₆₆Si₃₄", "nominal_atomic_percent": {"Cu": 66.0, "Si": 34.0}, "how_its_cells_were_made": "The learned potential PET-MAD-S 1.6 cooled 6 melts of about 100 atoms (starting temperature 1100 to 1200 K) at 12 to 38 K/ps, with its pressure corrected to DFT's, to 45% of their starting temperature, and then to 300 K in a few ps. VASP, in r²SCAN at one k-point, without spin, then relaxed each glass's atoms and volume at 0 K. So fast a quench leaves more disorder than a real glass has, and the composition may really crystallise or unmix.", "cells": 6, "density": {"method": "The volume that VASP's r²SCAN gave after the learned potential's quench.", "known_error": "Against 31 measured amorphous metals it was 3% high on average, and its root-mean-square error in a change was 9%.", "g_per_cm3": 6.72}, "resistivity": {"method": "Calculated by the Kubo–Greenwood formula, in r²SCAN without spin, by our plane-wave PAW DFT code, at 500 eV on a shifted 3×3×3 mesh. The formula's delta function is broadened to a half-width of 0.1 eV at 1/e of its height. The cells' conductivities are averaged over the axes and then over the cells. The structure is VASP's relaxed one, with no thermal motion, so the temperature enters only by the Fermi function. Spin–orbit coupling, localisation beyond the cell, and a real sample's impurities, voids and surfaces are left out.", "known_error": "It narrowly missed our bar on 93 measured amorphous metals with under 40% of Mn, Fe and Co. It was about 10% low on average, and the root-mean-square error of the logarithm was 26% (32% among films), against 53% for one constant. By a split made afterwards, the 71 that are based on transition metals give 21% against 28%, with 83% of clearly different pairs in the right order, where our bar is 85%. All ten that measure over 300 µΩ cm came out at 0.4 to 0.7 of that. Only one of the 93 held nitrogen, and none was a boride or phosphide of an early transition metal.", "numerical_tests": "In tests on other cells, a 4×4×4 mesh moved seven resistivities by −2 to +7%. In PBEsol, 200 atoms moved three glasses' by about 1%, and raised a better conductor's by 19%. Our own sum on VASP's matrix elements agreed within 3% in three cells, in r²SCAN and PBEsol.", "cautions": ["Some of these results are doubtful; see the notes after them."], "at_300_k_microohm_cm": 115.0, "its_standard_error_over_the_cells": 5.0, "by_cell_microohm_cm": {"1": 122.0, "2": 109.0, "3": 100.0, "4": 138.0, "5": 113.0, "6": 114.0}, "at_other_broadenings_microohm_cm": {"0.05 eV": 144.0, "0.2 eV": 116.0, "0.4 eV": 117.0}, "notes_on_the_results": {"cautions": ["In cells 1, 5 and 6, Bragg reflections are stronger than in most of our glasses, and such partial order can lower the resistivity.", "In cell 2, the program found no broadening at which the conductivity is level at 300 K.", "Halving or doubling the broadening changes it by over a fifth, so it isn't converged.", "Among the checked alloys that were calculated at 100 to 200 µΩ cm, one constant did as well as this method (22%), so a small difference from another such alloy may not be real."]}}, "thermal_conductivity": {"method": "The electrons' part is from the same Kubo–Greenwood sums, in r²SCAN without spin, by our plane-wave PAW DFT code. The vibrations' part is by the harmonic theory of Allen and Feldman, in r²SCAN without spin, by our plane-wave PAW DFT code. That relaxed the atoms of cells 1 and 2 again, and found the force constants by perturbation theory, at 500 eV and Γ with the levels smeared by 0.2 eV. They were interpolated to 4×4×4 wavevectors, and the theory's delta function was given a standard deviation of 0.55 to 0.58 meV. The structure is frozen at every temperature. Anharmonicity and the long free paths of sound waves are left out.", "known_error": "It failed our check on 17 totals from laboratories, with a root-mean-square error of the logarithm of 44%, against 42% for a guess from one resistivity for all. Without one paper's three Fe–Sn films, whose values are indirect, those are 27 and 39%. By a split made afterwards, the seven non-magnetic ones, all bulk glasses of Zr or Pd, give 9 and 15%, but are too few to judge by. The electrons' part has the resistivity's error. In five non-magnetic glasses the vibrations' part was 0.4 to 0.8 of what the measured total leaves after the Wiedemann–Franz law. Only room temperature was compared.", "total_at_300_k_w_per_m_k": 6.61, "electrons_part_at_300_k_w_per_m_k": 6.04, "their_lorenz_number_v2_per_k2": 2.31e-08, "vibrations_part_at_300_k_w_per_m_k": 0.57, "total_by_temperature_w_per_m_k": {"100 K": 2.6, "150 K": 3.7, "200 K": 4.71, "250 K": 5.68, "300 K": 6.61, "400 K": 8.42, "500 K": 10.2, "600 K": 12.1}}, "thermopower": {"method": "The same Kubo–Greenwood sums, in r²SCAN without spin, by our plane-wave PAW DFT code.", "known_error": "It isn't converged in the mesh or the broadening, and halving or doubling that flipped its sign in about a third of 270 alloys. In three papers' nine glasses, eight of them based on Ca or Ga, its sign was right, and its root-mean-square error was 4 µV/K, against 6 for guessing zero. It didn't follow their changes with composition.", "at_300_k_microvolt_per_k": 0.3, "its_standard_error_over_the_cells": 4.0, "at_other_broadenings_microvolt_per_k": {"0.05 eV": -2.7, "0.2 eV": -0.1}}, "density_of_states": {"method": "Our sums over the same levels, in r²SCAN without spin, by our plane-wave PAW DFT code, each broadened by exp(−x²/s²) with s = 0.15 eV, and counting both spins.", "known_error": "It wasn't checked against measurements. A measured Sommerfeld coefficient is larger than the bare one, by the electrons' coupling to vibrations and spins.", "at_the_fermi_level_per_ev_and_atom": 0.27, "bare_sommerfeld_coefficient_mj_per_k2_and_mole_of_atoms": 0.63, "by_depth_below_the_fermi_level_per_ev_and_atom": {"0.5 eV": 0.3, "1 eV": 0.32, "1.5 eV": 0.39, "2 eV": 0.52, "2.5 eV": 0.91, "3 eV": 2.54, "3.5 eV": 2.59, "4 eV": 2.31, "4.5 eV": 2.27, "5 eV": 1.35, "5.5 eV": 0.82, "6 eV": 0.5, "6.5 eV": 0.37, "7 eV": 0.29, "7.5 eV": 0.22, "8 eV": 0.09}}, "thermodynamics": {"method": "Our harmonic sums over the modes of cells 1 and 2, in r²SCAN without spin, by our plane-wave PAW DFT code, at constant volume and with no part for electrons or spins.", "known_error": "They weren't checked against measurements. They leave out anharmonicity, expansion, the glass transition and the configurational entropy.", "heat_capacity_j_per_g_k": {"100 K": 0.279, "150 K": 0.361, "200 K": 0.405, "250 K": 0.43, "300 K": 0.445, "400 K": 0.461, "500 K": 0.469, "600 K": 0.474}, "vibrational_entropy_at_300_k_j_per_k_and_mole_of_atoms": 32.1, "zero_point_energy_mev_per_atom": 35.6}, "notes_on_the_results": {"remarks": ["1 of the 6 melts showed Bragg peaks at first, and ended amorphous only when cooled again, faster."]}, "run_times": ["r²SCAN ground state and Kubo–Greenwood sums in our DFT code, 6 runs (100 atoms): 151 to 197 s each on 16 vCPUs (AMD EPYC).", "r²SCAN relaxation, perturbation theory and Allen–Feldman sums in our DFT code, 2 runs (100 atoms): 652 to 661 s each on 16 vCPUs (AMD EPYC)."]}